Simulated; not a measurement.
{"series": "A free film of tetragonal (P4₂/nmc) HfO2 with (101) faces, 5 layers of cations thick, at its crystal's own lattice, with n × (O replaced by 2 F) on each face of the cell", "what_changes": "the number n", "about": "These values are gathered from the members' own records, and the series may have further members that aren't given here. A pair of members is compared in the methods that have both. The methods disagree on it if two put it in opposite orders, each by more than any stated margin, and it's otherwise too close to tell if one is within that margin. Signs are counted likewise. A percentage is null where the mean size is within the margin. Agreement between methods doesn't show that they're right.", "quantities": [{"quantity": "the mean surface energy of its two faces, against free HF and H2O at 0 K, in J/m²", "methods_and_checks": ["Single points, in VASP unless another code is named, on r²SCAN+rVV10 structures that the learned potential PET-MAD searched, at 0 K with static nuclei. One-shot HSE06 is HSE06's energy and levels on r²SCAN+rVV10's orbitals, without self-consistency. It hasn't been checked against measurements. A search with twice the effort, from another seed, found a lower form, by over 0.02 J/m², in 3 of 34 films with an ending or moved ions that keep their phase. The largest gain was 0.09 J/m², or 8% of their mean surface energy. The records give the forms so found, but a film with no such start may have missed as much."], "members": [{"member": "n = 1", "note": "A film that we count as having left this phase is 0.05 J/m² lower in r²SCAN+rVV10. The bare film that its change counts from is only metastable, 0.09 J/m² over one that has left the phase, in r²SCAN+rVV10.", "r²SCAN+rVV10": 0.605, "r²SCAN": 0.372, "PBEsol": 0.385, "LDA": 0.54, "one-shot HSE06": 0.312}, {"member": "n = 2", "note": "A film that we count as having left this phase is 0.07 J/m² lower in r²SCAN+rVV10. The bare film that its change counts from is only metastable, 0.09 J/m² over one that has left the phase, in r²SCAN+rVV10.", "r²SCAN+rVV10": -0.085, "r²SCAN": -0.315, "PBEsol": -0.205, "LDA": -0.104, "one-shot HSE06": -0.307}, {"member": "n = 4", "note": "A film that we count as having left this phase is 0.17 J/m² lower in r²SCAN+rVV10. Any faces with which it leaves its phase are passed over, so its faces needn't be those that it has at other thicknesses. It was cut through a plane of cations, which left at least one face grooved or stepped, with its outer plane only partly filled. Its layers here are equal groups of cations in order of their heights as cut, and one may span two planes. It lies on another cut of the crystal than the one that breaks the fewest bonds, on which it ended higher or left its phase. Like films may lie on either cut, and a difference between them can be mainly due to that. The bare film that its change counts from lies on another cut of the crystal, so that change includes rearranging the film from one cut to the other. The bare film that its change counts from is only metastable, 0.09 J/m² over one that has left the phase, in r²SCAN+rVV10.", "r²SCAN+rVV10": -1.041, "r²SCAN": -1.243, "PBEsol": -1.004, "LDA": -1.112, "one-shot HSE06": -1.127}], "agreement": {"margin": 0.02, "all methods": {"on_each_member's_sign": {"agree": 3, "disagree": 0}, "on_each_pair's_order": {"agree": 3, "disagree": 0}}, "r²SCAN against r²SCAN+rVV10": {"on_each_member's_sign": {"agree": 3, "disagree": 0}, "on_each_pair's_order": {"agree": 3, "disagree": 0}, "mean_difference": -0.222, "mean_absolute_difference_as_percent_of_the_mean_size": 38.4, "mean_absolute_difference_in_changes_between_members_as_percent_of_their_mean_size": 1.9}, "PBEsol against r²SCAN+rVV10": {"on_each_member's_sign": {"agree": 3, "disagree": 0}, "on_each_pair's_order": {"agree": 3, "disagree": 0}, "mean_difference": -0.101, "mean_absolute_difference_as_percent_of_the_mean_size": 21.8, "mean_absolute_difference_in_changes_between_members_as_percent_of_their_mean_size": 15.6}, "LDA against r²SCAN+rVV10": {"on_each_member's_sign": {"agree": 3, "disagree": 0}, "on_each_pair's_order": {"agree": 3, "disagree": 0}, "mean_difference": -0.0517, "mean_absolute_difference_as_percent_of_the_mean_size": 9.0, "mean_absolute_difference_in_changes_between_members_as_percent_of_their_mean_size": 3.2}, "one-shot HSE06 against r²SCAN+rVV10": {"on_each_member's_sign": {"agree": 3, "disagree": 0}, "on_each_pair's_order": {"agree": 3, "disagree": 0}, "mean_difference": -0.2, "mean_absolute_difference_as_percent_of_the_mean_size": 34.7, "mean_absolute_difference_in_changes_between_members_as_percent_of_their_mean_size": 12.6}}}, {"quantity": "the film's energy over the compound's usual crystal, against free HF and H2O at 0 K, in meV per cation", "methods_and_checks": ["Single points, in VASP unless another code is named, on r²SCAN+rVV10 structures that the learned potential PET-MAD searched, at 0 K with static nuclei. One-shot HSE06 is HSE06's energy and levels on r²SCAN+rVV10's orbitals, without self-consistency. It hasn't been checked against measurements. A search with twice the effort, from another seed, found a lower form, by over 0.02 J/m², in 3 of 34 films with an ending or moved ions that keep their phase. The largest gain was 0.09 J/m², or 8% of their mean surface energy. The records give the forms so found, but a film with no such start may have missed as much."], "members": [{"member": "n = 1", "note": "A film that we count as having left this phase is 0.05 J/m² lower in r²SCAN+rVV10. The bare film that its change counts from is only metastable, 0.09 J/m² over one that has left the phase, in r²SCAN+rVV10.", "r²SCAN+rVV10": 296.5, "r²SCAN": 251.3, "PBEsol": 242.2, "LDA": 265.4, "one-shot HSE06": 242.5}, {"member": "n = 2", "note": "A film that we count as having left this phase is 0.07 J/m² lower in r²SCAN+rVV10. The bare film that its change counts from is only metastable, 0.09 J/m² over one that has left the phase, in r²SCAN+rVV10.", "r²SCAN+rVV10": 104.1, "r²SCAN": 59.6, "PBEsol": 77.6, "LDA": 85.6, "one-shot HSE06": 69.8}, {"member": "n = 4", "note": "A film that we count as having left this phase is 0.17 J/m² lower in r²SCAN+rVV10. Any faces with which it leaves its phase are passed over, so its faces needn't be those that it has at other thicknesses. It was cut through a plane of cations, which left at least one face grooved or stepped, with its outer plane only partly filled. Its layers here are equal groups of cations in order of their heights as cut, and one may span two planes. It lies on another cut of the crystal than the one that breaks the fewest bonds, on which it ended higher or left its phase. Like films may lie on either cut, and a difference between them can be mainly due to that. The bare film that its change counts from lies on another cut of the crystal, so that change includes rearranging the film from one cut to the other. The bare film that its change counts from is only metastable, 0.09 J/m² over one that has left the phase, in r²SCAN+rVV10.", "r²SCAN+rVV10": -162.8, "r²SCAN": -199.3, "PBEsol": -145.3, "LDA": -195.7, "one-shot HSE06": -159.0}], "agreement": {"margin": 3.0, "all methods": {"on_each_member's_sign": {"agree": 3, "disagree": 0}, "on_each_pair's_order": {"agree": 3, "disagree": 0}}, "r²SCAN against r²SCAN+rVV10": {"on_each_member's_sign": {"agree": 3, "disagree": 0}, "on_each_pair's_order": {"agree": 3, "disagree": 0}, "mean_difference": -42.1, "mean_absolute_difference_as_percent_of_the_mean_size": 22.4, "mean_absolute_difference_in_changes_between_members_as_percent_of_their_mean_size": 1.9}, "PBEsol against r²SCAN+rVV10": {"on_each_member's_sign": {"agree": 3, "disagree": 0}, "on_each_pair's_order": {"agree": 3, "disagree": 0}, "mean_difference": -21.1, "mean_absolute_difference_as_percent_of_the_mean_size": 17.4, "mean_absolute_difference_in_changes_between_members_as_percent_of_their_mean_size": 15.6}, "LDA against r²SCAN+rVV10": {"on_each_member's_sign": {"agree": 3, "disagree": 0}, "on_each_pair's_order": {"agree": 3, "disagree": 0}, "mean_difference": -27.5, "mean_absolute_difference_as_percent_of_the_mean_size": 14.6, "mean_absolute_difference_in_changes_between_members_as_percent_of_their_mean_size": 3.1}, "one-shot HSE06 against r²SCAN+rVV10": {"on_each_member's_sign": {"agree": 3, "disagree": 0}, "on_each_pair's_order": {"agree": 3, "disagree": 0}, "mean_difference": -28.2, "mean_absolute_difference_as_percent_of_the_mean_size": 16.3, "mean_absolute_difference_in_changes_between_members_as_percent_of_their_mean_size": 12.6}}}, {"quantity": "the film's gap, in eV", "methods_and_checks": ["Single points, in VASP unless another code is named, on r²SCAN+rVV10 structures that the learned potential PET-MAD searched, at 0 K with static nuclei. One-shot HSE06 is HSE06's energy and levels on r²SCAN+rVV10's orbitals, without self-consistency. The crystals' ionisation energies in HSE06, one-shot or self-consistent, against 9 from photoemission on oxides and GaN: 7% off on average (our mark is 10%), and 3 are too large in size; the changes between them are 71% off (mark 50%), and 24 of 27 go the right way. This missed our marks. A search with twice the effort, from another seed, found a lower form, by over 0.02 J/m², in 3 of 34 films with an ending or moved ions that keep their phase. The largest gain was 0.09 J/m², or 8% of their mean surface energy. The records give the forms so found, but a film with no such start may have missed as much. One-shot gaps are wider than self-consistent ones by 10% in TiO2, 32% in CeO2, and within 5% of them in our other compounds that had both."], "members": [{"member": "n = 1", "note": "A film that we count as having left this phase is 0.05 J/m² lower in r²SCAN+rVV10. The bare film that its change counts from is only metastable, 0.09 J/m² over one that has left the phase, in r²SCAN+rVV10.", "r²SCAN+rVV10": 5.04, "one-shot HSE06": 6.26}, {"member": "n = 2", "note": "A film that we count as having left this phase is 0.07 J/m² lower in r²SCAN+rVV10. The bare film that its change counts from is only metastable, 0.09 J/m² over one that has left the phase, in r²SCAN+rVV10.", "r²SCAN+rVV10": 5.37, "one-shot HSE06": 6.61}, {"member": "n = 4", "note": "A film that we count as having left this phase is 0.17 J/m² lower in r²SCAN+rVV10. Any faces with which it leaves its phase are passed over, so its faces needn't be those that it has at other thicknesses. It was cut through a plane of cations, which left at least one face grooved or stepped, with its outer plane only partly filled. Its layers here are equal groups of cations in order of their heights as cut, and one may span two planes. It lies on another cut of the crystal than the one that breaks the fewest bonds, on which it ended higher or left its phase. Like films may lie on either cut, and a difference between them can be mainly due to that. The bare film that its change counts from lies on another cut of the crystal, so that change includes rearranging the film from one cut to the other. The bare film that its change counts from is only metastable, 0.09 J/m² over one that has left the phase, in r²SCAN+rVV10.", "r²SCAN+rVV10": 5.36, "one-shot HSE06": 6.58}], "agreement": {"margin": 0.05, "one-shot HSE06 against r²SCAN+rVV10": {"on_each_member's_sign": {"agree": 3, "disagree": 0}, "on_each_pair's_order": {"agree": 2, "disagree": 0, "too_close_to_tell": 1}, "mean_difference": 1.23, "mean_absolute_difference_as_percent_of_the_mean_size": 23.3, "mean_absolute_difference_in_changes_between_members_as_percent_of_their_mean_size": 6.1}}}, {"quantity": "the crystal's ionisation energy through the film's faces, as their mean, in eV", "methods_and_checks": ["Single points, in VASP unless another code is named, on r²SCAN+rVV10 structures that the learned potential PET-MAD searched, at 0 K with static nuclei. One-shot HSE06 is HSE06's energy and levels on r²SCAN+rVV10's orbitals, without self-consistency. The crystals' ionisation energies in HSE06, one-shot or self-consistent, against 9 from photoemission on oxides and GaN: 7% off on average (our mark is 10%), and 3 are too large in size; the changes between them are 71% off (mark 50%), and 24 of 27 go the right way. This missed our marks. A search with twice the effort, from another seed, found a lower form, by over 0.02 J/m², in 3 of 34 films with an ending or moved ions that keep their phase. The largest gain was 0.09 J/m², or 8% of their mean surface energy. The records give the forms so found, but a film with no such start may have missed as much. One-shot gaps are wider than self-consistent ones by 10% in TiO2, 32% in CeO2, and within 5% of them in our other compounds that had both."], "members": [{"member": "n = 1", "note": "A film that we count as having left this phase is 0.05 J/m² lower in r²SCAN+rVV10. The bare film that its change counts from is only metastable, 0.09 J/m² over one that has left the phase, in r²SCAN+rVV10.", "r²SCAN+rVV10": 8.44, "one-shot HSE06": 9.15}, {"member": "n = 2", "note": "A film that we count as having left this phase is 0.07 J/m² lower in r²SCAN+rVV10. The bare film that its change counts from is only metastable, 0.09 J/m² over one that has left the phase, in r²SCAN+rVV10.", "r²SCAN+rVV10": 9.21, "one-shot HSE06": 9.92}, {"member": "n = 4", "note": "A film that we count as having left this phase is 0.17 J/m² lower in r²SCAN+rVV10. Any faces with which it leaves its phase are passed over, so its faces needn't be those that it has at other thicknesses. It was cut through a plane of cations, which left at least one face grooved or stepped, with its outer plane only partly filled. Its layers here are equal groups of cations in order of their heights as cut, and one may span two planes. It lies on another cut of the crystal than the one that breaks the fewest bonds, on which it ended higher or left its phase. Like films may lie on either cut, and a difference between them can be mainly due to that. The bare film that its change counts from lies on another cut of the crystal, so that change includes rearranging the film from one cut to the other. The bare film that its change counts from is only metastable, 0.09 J/m² over one that has left the phase, in r²SCAN+rVV10.", "r²SCAN+rVV10": 9.12, "one-shot HSE06": 9.83}], "agreement": {"margin": 0.05, "one-shot HSE06 against r²SCAN+rVV10": {"on_each_member's_sign": {"agree": 3, "disagree": 0}, "on_each_pair's_order": {"agree": 3, "disagree": 0}, "mean_difference": 0.71, "mean_absolute_difference_as_percent_of_the_mean_size": 8.0, "mean_absolute_difference_in_changes_between_members_as_percent_of_their_mean_size": 0.0}}}, {"quantity": "the energy of the change from the bare film, against free HF and H2O at 0 K, in eV for each (O replaced by 2 F)", "methods_and_checks": ["Single points, in VASP unless another code is named, on r²SCAN+rVV10 structures that the learned potential PET-MAD searched, at 0 K with static nuclei. One-shot HSE06 is HSE06's energy and levels on r²SCAN+rVV10's orbitals, without self-consistency. It hasn't been checked against measurements. A search with twice the effort, from another seed, found a lower form, by over 0.02 J/m², in 3 of 34 films with an ending or moved ions that keep their phase. The largest gain was 0.09 J/m², or 8% of their mean surface energy. The records give the forms so found, but a film with no such start may have missed as much."], "members": [{"member": "n = 1", "note": "A film that we count as having left this phase is 0.05 J/m² lower in r²SCAN+rVV10. The bare film that its change counts from is only metastable, 0.09 J/m² over one that has left the phase, in r²SCAN+rVV10.", "r²SCAN+rVV10": -2.657, "r²SCAN": -2.633, "PBEsol": -2.391, "LDA": -2.614, "one-shot HSE06": -2.486}, {"member": "n = 2", "note": "A film that we count as having left this phase is 0.07 J/m² lower in r²SCAN+rVV10. The bare film that its change counts from is only metastable, 0.09 J/m² over one that has left the phase, in r²SCAN+rVV10.", "r²SCAN+rVV10": -2.29, "r²SCAN": -2.275, "PBEsol": -2.018, "LDA": -2.206, "one-shot HSE06": -2.106}, {"member": "n = 4", "note": "A film that we count as having left this phase is 0.17 J/m² lower in r²SCAN+rVV10. Any faces with which it leaves its phase are passed over, so its faces needn't be those that it has at other thicknesses. It was cut through a plane of cations, which left at least one face grooved or stepped, with its outer plane only partly filled. Its layers here are equal groups of cations in order of their heights as cut, and one may span two planes. It lies on another cut of the crystal than the one that breaks the fewest bonds, on which it ended higher or left its phase. Like films may lie on either cut, and a difference between them can be mainly due to that. The bare film that its change counts from lies on another cut of the crystal, so that change includes rearranging the film from one cut to the other. The bare film that its change counts from is only metastable, 0.09 J/m² over one that has left the phase, in r²SCAN+rVV10.", "r²SCAN+rVV10": -1.812, "r²SCAN": -1.785, "PBEsol": -1.566, "LDA": -1.806, "one-shot HSE06": -1.625}], "agreement": {"margin": 0.03, "all methods": {"on_each_member's_sign": {"agree": 3, "disagree": 0}, "on_each_pair's_order": {"agree": 3, "disagree": 0}}, "r²SCAN against r²SCAN+rVV10": {"on_each_member's_sign": {"agree": 3, "disagree": 0}, "on_each_pair's_order": {"agree": 3, "disagree": 0}, "mean_difference": 0.022, "mean_absolute_difference_as_percent_of_the_mean_size": 1.0, "mean_absolute_difference_in_changes_between_members_as_percent_of_their_mean_size": 1.4}, "PBEsol against r²SCAN+rVV10": {"on_each_member's_sign": {"agree": 3, "disagree": 0}, "on_each_pair's_order": {"agree": 3, "disagree": 0}, "mean_difference": 0.261, "mean_absolute_difference_as_percent_of_the_mean_size": 11.6, "mean_absolute_difference_in_changes_between_members_as_percent_of_their_mean_size": 3.1}, "LDA against r²SCAN+rVV10": {"on_each_member's_sign": {"agree": 3, "disagree": 0}, "on_each_pair's_order": {"agree": 3, "disagree": 0}, "mean_difference": 0.0443, "mean_absolute_difference_as_percent_of_the_mean_size": 2.0, "mean_absolute_difference_in_changes_between_members_as_percent_of_their_mean_size": 9.2}, "one-shot HSE06 against r²SCAN+rVV10": {"on_each_member's_sign": {"agree": 3, "disagree": 0}, "on_each_pair's_order": {"agree": 3, "disagree": 0}, "mean_difference": 0.181, "mean_absolute_difference_as_percent_of_the_mean_size": 8.0, "mean_absolute_difference_in_changes_between_members_as_percent_of_their_mean_size": 1.9}}}, {"quantity": "the mean surface stress, in N/m", "methods_and_checks": ["Single points, in VASP unless another code is named, on r²SCAN+rVV10 structures that the learned potential PET-MAD searched, at 0 K with static nuclei. One-shot HSE06 is HSE06's energy and levels on r²SCAN+rVV10's orbitals, without self-consistency. It hasn't been checked against measurements. A search with twice the effort, from another seed, found a lower form, by over 0.02 J/m², in 3 of 34 films with an ending or moved ions that keep their phase. The largest gain was 0.09 J/m², or 8% of their mean surface energy. The records give the forms so found, but a film with no such start may have missed as much."], "members": [{"member": "n = 1", "note": "A film that we count as having left this phase is 0.05 J/m² lower in r²SCAN+rVV10. The bare film that its change counts from is only metastable, 0.09 J/m² over one that has left the phase, in r²SCAN+rVV10.", "r²SCAN+rVV10": 3.28}, {"member": "n = 2", "note": "A film that we count as having left this phase is 0.07 J/m² lower in r²SCAN+rVV10. The bare film that its change counts from is only metastable, 0.09 J/m² over one that has left the phase, in r²SCAN+rVV10.", "r²SCAN+rVV10": 2.3}, {"member": "n = 4", "note": "A film that we count as having left this phase is 0.17 J/m² lower in r²SCAN+rVV10. Any faces with which it leaves its phase are passed over, so its faces needn't be those that it has at other thicknesses. It was cut through a plane of cations, which left at least one face grooved or stepped, with its outer plane only partly filled. Its layers here are equal groups of cations in order of their heights as cut, and one may span two planes. It lies on another cut of the crystal than the one that breaks the fewest bonds, on which it ended higher or left its phase. Like films may lie on either cut, and a difference between them can be mainly due to that. The bare film that its change counts from lies on another cut of the crystal, so that change includes rearranging the film from one cut to the other. The bare film that its change counts from is only metastable, 0.09 J/m² over one that has left the phase, in r²SCAN+rVV10.", "r²SCAN+rVV10": -2.43}]}]}